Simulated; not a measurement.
{"formula": "Cs3RbK4Cl8", "space_group": "R-3m", "property": "orbital make-up of the electronic states", "method": {"name": "r²SCAN+rVV10, with Löwdin's projections of the states", "program": "our DFT code", "known_error": "In our tests on 61 crystals, our DFT code and VASP agreed within 0.05 eV on a centre and 1 point on a share nine times in ten, but another choice of orbitals often changes a share by 10 to 60% of itself, and typically moves a centre by 0.1 eV, or by 0.3 for an early metal's d and 0.7 for a metal's p."}, "notes": ["Our DFT code projects the states on free atoms' orbitals, made orthogonal by Löwdin's method, and our own script averages over energy, so counts and shares are approximate.", "A shell's centre is the mean energy of the middle 80% of its filled states, over all its element's atoms, and its marks are the means around their 10% and 90% points. Its count includes its share of the bonds, so a formally empty shell has one too.", "Energies are from the valence-band top, and states are counted down to −17 eV. A shell may have gaps between its marks, so its centre is a mean and needn't be a level. Weight in a distant band can pull a mark far out, and the centre too.", "The shares of the highest filled and the lowest empty state are means over any states that are degenerate with them. Those within 0.3 eV can differ, since a flatter band nearby can outweigh that state.", "The empty d shell of Cs isn't projected on, so the other atoms' shares take in part of that weight.", "These states are calculated without spin–orbit coupling, which would split Cs 5p and Rb 4p.", "The remaining notes are on the crystal's structure and ground state.", "The gap of a halide in r²SCAN+rVV10 is typically 25 to 35% too narrow, by our tests."], "caution": "Some of these results are doubtful; see the notes after them.", "structure": {"cell": {"a": 9.173, "c": 22.935}, "sites": [["Cs", "9d", 0.5, 0, 0.5], ["Rb", "3b", 0, 0, 0.5], ["K", "3a", 0, 0, 0], ["K", "9e", 0.5, 0, 0], ["Cl", "6c", 0, 0, 0.2602], ["Cl", "18h", 0.163, 0.837, 0.5913]], "relaxed_in": "r²SCAN+rVV10", "starting_structure": "a calculated one from the Alexandria database"}, "values": {"filled_shells": {"Cs 5p": {"electrons_per_atom": 6.0, "centre_eV": -5.85, "lower_mark_eV": -6.0, "upper_mark_eV": -5.6}, "Rb 4p": {"electrons_per_atom": 6.0, "centre_eV": -8.51, "lower_mark_eV": -8.6, "upper_mark_eV": -8.4}, "K 3p": {"electrons_per_atom": 6.0, "centre_eV": -10.85, "lower_mark_eV": -11.1, "upper_mark_eV": -10.7}, "Cl 3p": {"electrons_per_atom": 5.8, "centre_eV": -0.38, "lower_mark_eV": -0.8, "upper_mark_eV": -0.1}}, "shares_within_0.3_eV_of_the_valence_band_top_percent": {"Cl 3p": 97, "the rest": 3}, "shares_within_0.3_eV_of_the_conduction_band_bottom_percent": {"Cl 3p": 2, "the rest": 98}, "shares_of_the_highest_filled_state_percent": {"Cl 3p": 97, "the rest": 3}, "shares_of_the_lowest_empty_state_percent": {"the rest": 100}}, "ground_state": {"method": "r²SCAN+rVV10", "program": "our DFT code", "energy_above_hull_meV_per_atom": 28, "magnetic_order": "none"}, "notes_on_the_results": {"notes": ["The highest energy at which Cs 5p holds most of the states is −5.67 eV, and the next band begins 4.65 eV above that. The highest energy at which Rb 4p holds most of the states is −8.42 eV, and the next band begins 2.25 eV above that. The highest energy at which K 3p holds most of the states is −10.67 eV, and the next band begins 2.10 eV above that.", "The rest of the states lies in shells that aren't named, such as most elements' outer s, or in no orbital, as between the atoms. At the conduction-band bottom it is so large that the named shells are a poor description. Most metals' empty p shells aren't projected on, so their neighbours' counts and shares take in part of that weight."]}, "run_times": {"this_property": ["Our DFT code, r²SCAN+rVV10 single point with density of states (16 atoms, 4×4×4 k-mesh, 8×8×8 k-mesh for the density of states): 39 s on 16 vCPUs (Intel Xeon)."]}}